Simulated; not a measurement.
{"material": "amorphous SiO₂/largely crystalline HfO₂ with an oxide layer of 75% Sn and 25% Mg", "family": "dipole layers between amorphous silica and largely crystalline hafnia", "design": {"dopant": "Sn", "codopant": "Mg", "share": 25}, "added_cations_1e14_per_cm2": {"Mg": 1.81, "Sn": 5.44}, "method": "Learned potentials made this structure. NEP89 quenched the two films, and PET-MAD relaxed them, and then, with every mass set to 25 u, melted the middle of the stack at 5000 K, held it at 3200 K for 4.5 ps, cooled it to 1400 K in 9 ps and then to 100 K, and relaxed it. r²SCAN at 500 eV (PAW, Γ point, dipole correction) then relaxed it for up to 12 steps, towards 0.12 eV/Å. Atoms tagged 0 stayed where the potentials put them, and those tagged 2 moved as one body. The undoped stacks' and crystalline oxides' values were calculated beforehand in the DFT code, with the same PAW files. A threshold shift is the vacuum step of a blank, which is the same stack with a layer of HfO₂, less this stack's.", "check_against_measurements": "This method missed its check: for six elements, differences between mean shifts were 0.32 V off, where 0.25 was allowed and predicting no change gives 0.44. That supports a large change's direction, and not its size. The other quantities are unchecked. No measured shift was compared for Sn.", "limits": "There is no silicon channel, gate metal or fixed charge, and the layer was put at the interface by hand. The potentials have no explicit long-range electrostatics. PET-MAD's energies favour large dipoles more than r²SCAN's do, so it probably exaggerates differences between layers. The slab's free faces can set its gap. The melt's height is fixed by an assumed volume for each oxide, which the added thickness mostly repeats.", "note": "This is one small glass. Its step scatters from glass to glass by 0.6 to 1.2 V, depending on the layer, so only the mean of many is a prediction. A state's shares are as the DFT code divides it among the atoms, and another division would give other shares.", "zero_of_the_shifts": "The blank only adds HfO₂ to HfO₂, which should shift nothing, yet its vacuum step lies 0.26 ± 0.05 V from that of the stack with no layer, for an unknown cause. So the zero of these shifts is unsure by about that much, and those from the blank were mostly more negative than the measured ones. This layer's mean shift is negative from the blank and positive from the stack with no layer, so the calculation doesn't show which way it moves a threshold.", "threshold_shift_of_all_cells_V": {"mean": -0.098, "standard_error": 0.077, "cells": 116, "mean_from_the_stack_with_no_layer": 0.179}, "left_out_of_the_mean_because": "the gap was under 0.2 eV", "r2SCAN": {"vacuum_step_hafnia_less_silica_eV": -0.669, "slab_gap_eV": 0.021, "highest_filled_state_shares": {"O": 0.95, "Si": 0.0, "Hf": 0.04, "Sn": 0.01, "Mg": 0.0}, "lowest_empty_state_shares": {"O": 0.73, "Si": 0.01, "Hf": 0.02, "Sn": 0.24, "Mg": 0.0}, "threshold_shift_V": -0.72, "largest_force_left_eV_per_angstrom": 0.114, "dopants": {"Mg": {"effective_coordination_number": 4.29, "oxygen_bond_angstrom": 2.0, "share_of_its_oxygens_on_Si": 0.44, "share_of_its_oxygens_on_Hf": 0.89}, "Sn": {"effective_coordination_number": 4.31, "oxygen_bond_angstrom": 2.006, "share_of_its_oxygens_on_Si": 0.41, "share_of_its_oxygens_on_Hf": 0.55}}, "Si_O_Si_bridges": 41, "oxygens_on_one_Si": 14, "O_O_bonds": 0}, "structure_from_the_learned_potentials": {"cell_angstrom": [10.5, 10.5, 29.0], "elements": "O O O Si O O Si Si O O O O O O Si O O Si Si O O O Si O O Si Si Si Si O O O Si Si O O O O O O O O O Si O Si O O O O O O Si Si Si O Si O Si O Si O O Si O Si Si O O O O O O O Hf O O O Hf O O O Hf O O O O Hf Hf Hf O Hf Hf Hf O Hf Hf O Hf O Hf Hf O O O Hf Hf O O O O O Hf O O O Hf O O O Hf Hf O Hf O Hf Hf O O O O O O O O O Hf O O O O O O O O Sn O Sn O O O O Mg O O Mg O O Sn Sn Sn O O O O Sn", "tags": "0010101110110011100001100000111101010111100011001100110001111111000011002121222112111212221121211121112122122111121222122221211111122211222212121111111111111111111111", "positions_angstrom": [[1.993, 1.491, 8.844], [4.124, 2.274, 7.447], [1.746, 10.427, 11.331], [9.264, 4.665, 5.923], [8.642, 0.487, 10.707], [5.684, 2.677, 5.416], [6.173, 9.442, 8.673], [3.01, 5.293, 9.863], [8.752, 2.908, 9.462], [8.797, 4.752, 7.477], [8.438, 7.193, 18.597], [1.461, 5.765, 9.558], [2.145, 7.383, 7.907], [10.11, 0.345, 8.599], [4.863, 5.337, 12.009], [8.836, 6.112, 15.604], [3.223, 3.657, 9.707], [0.971, 0.713, 7.836], [4.201, 2.12, 5.841], [4.209, 0.537, 5.479], [8.827, 8.846, 5.932], [5.274, 1.147, 12.06], [9.544, 1.49, 9.831], [0.707, 1.694, 6.554], [6.186, 9.282, 5.912], [2.077, 8.446, 6.674], [9.853, 7.606, 6.242], [4.667, 9.713, 6.3], [5.772, 10.135, 11.763], [5.846, 6.248, 11.044], [6.788, 4.969, 8.98], [5.213, 3.775, 11.866], [0.854, 7.152, 8.872], [5.925, 2.532, 12.673], [7.365, 2.613, 7.546], [2.835, 3.075, 15.349], [4.688, 10.034, 7.888], [5.871, 5.809, 15.954], [7.004, 7.154, 14.041], [0.729, 8.231, 10.058], [4.626, 9.103, 12.245], [10.065, 7.369, 7.868], [2.804, 2.816, 5.268], [7.881, 3.848, 8.464], [6.015, 9.989, 10.154], [8.72, 10.34, 12.191], [1.689, 9.894, 7.279], [1.978, 3.761, 7.545], [9.503, 6.658, 13.092], [4.26, 5.936, 8.994], [3.549, 8.567, 5.999], [7.71, 10.076, 7.935], [5.551, 6.752, 14.661], [8.292, 6.15, 14.034], [2.926, 2.761, 8.414], [8.186, 3.61, 5.249], [1.425, 3.113, 6.16], [6.218, 7.751, 8.766], [5.972, 5.3, 17.51], [7.22, 9.798, 12.469], [5.821, 6.26, 9.411], [0.154, 2.119, 10.795], [4.54, 7.966, 14.937], [0.915, 9.089, 11.418], [9.304, 6.249, 5.506], [7.235, 2.443, 5.924], [7.643, 9.903, 6.325], [7.726, 0.898, 5.633], [6.874, 8.318, 16.906], [3.343, 5.566, 11.424], [0.268, 4.088, 5.589], [0.856, 7.983, 5.691], [8.215, 4.822, 23.698], [9.414, 2.865, 18.078], [1.671, 3.069, 23.322], [5.758, 2.678, 14.233], [8.213, 1.322, 23.694], [0.199, 10.07, 21.937], [9.586, 8.319, 22.223], [4.044, 1.163, 20.036], [2.672, 9.907, 17.413], [0.197, 3.071, 21.935], [6.462, 8.296, 18.814], [7.607, 10.018, 19.023], [9.565, 4.776, 19.952], [2.922, 10.077, 21.739], [4.312, 8.226, 20.113], [1.672, 10.07, 23.324], [1.672, 6.568, 23.318], [6.922, 6.569, 23.326], [1.145, 0.226, 19.467], [8.156, 3.204, 19.528], [4.338, 8.322, 22.22], [2.957, 9.964, 19.506], [2.966, 8.322, 23.69], [6.301, 0.686, 17.796], [10.339, 6.768, 19.348], [3.299, 0.347, 14.516], [6.918, 3.069, 23.323], [7.892, 4.675, 13.59], [4.226, 2.9, 19.008], [0.731, 3.689, 18.559], [0.523, 1.321, 23.75], [1.888, 8.013, 19.212], [2.966, 4.819, 23.689], [9.585, 1.32, 22.223], [9.402, 0.542, 15.596], [5.774, 8.323, 23.751], [5.448, 3.069, 21.932], [5.108, 9.704, 18.323], [6.378, 2.319, 19.065], [7.546, 0.66, 16.321], [3.409, 6.48, 19.42], [2.924, 6.571, 21.734], [4.158, 4.651, 20.06], [5.45, 6.571, 21.936], [4.333, 1.319, 22.223], [0.525, 4.822, 23.748], [9.881, 8.503, 20.179], [8.173, 10.07, 21.739], [6.921, 10.07, 23.323], [9.584, 4.82, 22.223], [8.216, 8.32, 23.696], [2.667, 1.1, 16.207], [0.525, 8.317, 23.749], [2.005, 8.01, 17.059], [8.785, 7.918, 16.701], [9.551, 8.885, 14.977], [9.006, 2.649, 15.322], [9.225, 1.51, 20.146], [4.837, 4.149, 17.469], [8.172, 6.57, 21.74], [0.2, 6.569, 21.929], [5.773, 4.82, 23.747], [0.19, 7.186, 17.381], [0.73, 1.219, 15.976], [4.337, 4.82, 22.218], [5.772, 1.319, 23.749], [2.919, 3.065, 21.735], [2.964, 1.321, 23.698], [3.282, 6.654, 17.442], [8.169, 3.073, 21.739], [1.493, 5.405, 19.289], [5.452, 10.071, 21.93], [1.508, 6.073, 14.688], [8.898, 2.955, 13.394], [7.479, 2.435, 12.166], [1.267, 4.156, 14.951], [1.806, 8.657, 15.106], [9.699, 9.774, 17.319], [0.383, 3.377, 13.333], [9.231, 0.796, 13.434], [8.87, 4.168, 16.542], [7.399, 4.58, 17.843], [5.598, 6.411, 18.639], [4.764, 3.234, 15.71], [1.728, 8.194, 12.579], [4.57, 1.649, 17.089], [9.688, 10.284, 19.254], [3.356, 9.047, 13.763], [0.396, 7.626, 14.064], [9.918, 9.214, 12.085], [0.433, 4.38, 16.745], [2.362, 2.652, 18.263], [4.842, 5.786, 13.548], [1.875, 1.959, 11.834]]}, "structure_after_r2SCAN": {"cell_angstrom": [10.5, 10.5, 29.0], "elements": "O O O Si O O Si Si O O O O O O Si O O Si Si O O O Si O O Si Si Si Si O O O Si Si O O O O O O O O O Si O Si O O O O O O Si Si Si O Si O Si O Si O O Si O Si Si O O O O O O O Hf O O O Hf O O O Hf O O O O Hf Hf Hf O Hf Hf Hf O Hf Hf O Hf O Hf Hf O O O Hf Hf O O O O O Hf O O O Hf O O O Hf Hf O Hf O Hf Hf O O O O O O O O O Hf O O O O O O O O Sn O Sn O O O O Mg O O Mg O O Sn Sn Sn O O O O Sn", "tags": "0010101110110011100001100000111101010111100011001100110001111111000011002121222112111212221121211121112122122111121222122221211111122211222212121111111111111111111111", "positions_angstrom": [[1.993, 1.491, 8.844], [4.124, 2.274, 7.447], [1.692, 10.444, 11.387], [9.264, 4.665, 5.923], [8.671, 0.393, 10.674], [5.684, 2.677, 5.416], [6.171, 9.435, 8.654], [3.007, 5.282, 9.888], [8.745, 2.878, 9.449], [8.797, 4.752, 7.477], [8.467, 6.986, 18.498], [1.464, 5.779, 9.592], [2.145, 7.383, 7.907], [10.11, 0.345, 8.599], [4.91, 5.275, 11.992], [8.966, 5.933, 15.506], [3.176, 3.633, 9.741], [0.971, 0.713, 7.836], [4.201, 2.12, 5.841], [4.209, 0.537, 5.479], [8.827, 8.846, 5.932], [5.278, 1.088, 12.063], [9.502, 1.451, 9.799], [0.707, 1.694, 6.554], [6.186, 9.282, 5.912], [2.077, 8.446, 6.674], [9.853, 7.606, 6.242], [4.667, 9.713, 6.3], [5.776, 10.079, 11.735], [5.864, 6.212, 11.035], [6.788, 4.963, 8.97], [5.254, 3.708, 11.838], [0.854, 7.152, 8.872], [6.001, 2.463, 12.606], [7.365, 2.613, 7.546], [2.975, 2.906, 15.269], [4.688, 10.034, 7.888], [6.036, 5.699, 15.914], [7.151, 6.994, 13.968], [0.786, 8.277, 10.02], [4.625, 9.038, 12.181], [10.065, 7.369, 7.868], [2.804, 2.816, 5.268], [7.881, 3.848, 8.464], [6.025, 9.987, 10.133], [8.726, 10.215, 12.141], [1.689, 9.894, 7.279], [1.978, 3.761, 7.545], [9.63, 6.547, 12.99], [4.254, 5.901, 9.007], [3.549, 8.567, 5.999], [7.71, 10.076, 7.935], [5.702, 6.64, 14.625], [8.439, 5.997, 13.93], [2.926, 2.761, 8.414], [8.186, 3.61, 5.249], [1.425, 3.113, 6.16], [6.198, 7.743, 8.757], [6.093, 5.116, 17.439], [7.22, 9.714, 12.44], [5.82, 6.249, 9.401], [0.077, 2.123, 10.815], [4.759, 7.908, 14.897], [0.925, 9.049, 11.423], [9.304, 6.249, 5.506], [7.235, 2.443, 5.924], [7.643, 9.903, 6.325], [7.726, 0.898, 5.633], [6.982, 8.261, 16.833], [3.375, 5.515, 11.45], [0.268, 4.088, 5.589], [0.856, 7.983, 5.691], [8.276, 4.611, 23.619], [9.54, 2.676, 18.003], [1.732, 2.858, 23.243], [5.972, 2.614, 14.179], [8.274, 1.111, 23.615], [0.261, 9.859, 21.858], [9.647, 8.108, 22.145], [4.137, 0.977, 19.961], [2.714, 9.781, 17.391], [0.259, 2.86, 21.856], [6.52, 8.099, 18.734], [7.673, 9.821, 18.979], [9.627, 4.572, 19.885], [2.984, 9.866, 21.66], [4.427, 8.02, 20.039], [1.733, 9.859, 23.246], [1.733, 6.357, 23.239], [6.984, 6.358, 23.247], [1.238, 0.018, 19.373], [8.258, 2.997, 19.448], [4.399, 8.111, 22.142], [3.151, 9.737, 19.453], [3.027, 8.111, 23.612], [6.402, 0.477, 17.716], [10.352, 6.528, 19.299], [3.318, 0.206, 14.49], [6.98, 2.858, 23.244], [8.078, 4.535, 13.42], [4.364, 2.705, 18.93], [0.857, 3.481, 18.483], [0.584, 1.11, 23.672], [2.011, 7.84, 19.181], [3.027, 4.608, 23.61], [9.647, 1.109, 22.144], [9.534, 0.357, 15.548], [5.836, 8.113, 23.672], [5.509, 2.858, 21.854], [5.146, 9.523, 18.272], [6.483, 2.106, 18.963], [7.709, 0.609, 16.284], [3.475, 6.264, 19.347], [2.986, 6.36, 21.656], [4.238, 4.44, 19.971], [5.512, 6.36, 21.857], [4.394, 1.108, 22.144], [0.586, 4.612, 23.669], [9.943, 8.285, 20.095], [8.235, 9.859, 21.661], [6.982, 9.859, 23.244], [9.645, 4.609, 22.144], [8.277, 8.109, 23.617], [2.756, 0.971, 16.211], [0.586, 8.106, 23.67], [2.042, 7.856, 17.078], [8.875, 7.733, 16.621], [9.701, 8.727, 14.922], [9.176, 2.536, 15.216], [9.324, 1.298, 20.063], [4.957, 3.97, 17.381], [8.234, 6.359, 21.661], [0.261, 6.358, 21.85], [5.835, 4.609, 23.669], [0.247, 6.992, 17.345], [0.817, 1.079, 15.948], [4.398, 4.609, 22.14], [5.833, 1.108, 23.67], [2.98, 2.854, 21.657], [3.026, 1.11, 23.62], [3.324, 6.481, 17.37], [8.231, 2.862, 21.66], [1.559, 5.214, 19.217], [5.513, 9.86, 21.851], [1.587, 5.81, 14.438], [8.959, 2.769, 13.282], [7.53, 2.321, 12.044], [1.394, 3.954, 14.903], [1.97, 8.366, 15.086], [9.793, 9.584, 17.257], [0.557, 3.026, 13.289], [9.269, 0.657, 13.384], [8.993, 4.021, 16.487], [7.511, 4.385, 17.782], [5.682, 6.219, 18.562], [4.902, 3.035, 15.639], [1.785, 8.166, 12.538], [4.698, 1.457, 17.001], [9.761, 10.067, 19.194], [3.473, 8.907, 13.774], [0.53, 7.442, 14.003], [9.918, 9.099, 12.042], [0.567, 4.205, 16.678], [2.491, 2.459, 18.141], [4.932, 5.692, 13.54], [1.769, 1.908, 11.804]]}, "run_times": ["melt and quench of 2 cells with the learned potential PET-MAD, 64 runs (166 atoms): 2,126 to 6,181 s each on 4 vCPUs (AMD EPYC, Intel Xeon).", "r²SCAN relaxation, 127 runs (166 atoms): 137 to 1,280 s each on 16 vCPUs (AMD EPYC, Intel Xeon).", "HSE06 single point, 4 runs (166 atoms): 487 to 764 s each on 16 vCPUs (AMD EPYC, Intel Xeon)."]}